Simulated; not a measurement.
{"formula": "Ag3SiS4", "space_group": "Pmn2_1", "property": "band gap", "method": {"name": "HSE06, without phonons or spin–orbit coupling", "program": "dft", "known_error": "In our tests HSE06 closed several narrow gaps, of up to 0.3 eV, and an optical one of 0.75 eV. A zero can also be false where the real crystal has a lower symmetry."}, "notes": ["The calculation keeps the crystal's symmetry, so it could miss a gap that needs orbitals or charges to order, or atoms to pair."], "values": {"band_gap_eV": 0.0}, "structure": {"cell": {"a": 7.649, "b": 6.711, "c": 6.722}, "sites": [["Ag", "2a", 0, 0.1237, 0], ["Ag", "4b", 0.2547, 0.3211, 0.4964], ["Si", "2a", 0, 0.8209, 0.5249], ["S", "2a", 0, 0.1216, 0.629], ["S", "2a", 0, 0.8122, 0.2098], ["S", "4b", 0.2321, 0.6776, 0.6266]], "relaxed_in": "r²SCAN", "starting_structure": "a calculated one from the Alexandria database"}, "ground_state": {"method": "r²SCAN", "program": "dft", "energy_above_hull_meV_per_atom": 32, "band_gap_eV": 0.0, "magnetic_order": "none"}, "run_times": {"this_property": ["HSE06 single point with band energies (16 atoms, 54 k-points, bands at 9 k-points): 51 s on 16 vCPUs (AMD EPYC).", "HSE06 single point (16 atoms, 54 k-points): 30 s on 16 vCPUs (AMD EPYC).", "Together these used 22 vCPU-minutes."]}}